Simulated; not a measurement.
{"material": "amorphous Ge₄₀In₁₇Te₄₃", "nominal_atomic_percent": {"Ge": 40.0, "In": 17.0, "Te": 43.0}, "how_its_cells_were_made": "A learned potential (a NEP) cooled 6 melts of about 100 atoms (starting temperature 1200 K) at 0.7 K/ps, under 0.3 GPa, and another, PET-MAD, annealed them. VASP, in r²SCAN+rVV10 without spin, then relaxed each glass's atoms and volume at 0 K. The melts were cooled under a load, which was chosen to bring six trial glasses near their measured densities. So fast a quench leaves more disorder than a real glass has, and the composition may really crystallise or unmix.", "cells": 6, "density": {"method": "The volume that VASP's r²SCAN+rVV10 gave after the learned potential's quench.", "known_error": "It was about 4% under the measured density in 32 chalcogenide glasses and films.", "g_per_cm3": 5.75}, "thermal_conductivity": {"method": "Calculated by the harmonic theory of Allen and Feldman, in r²SCAN+rVV10 without spin, by our plane-wave PAW DFT code. That relaxed each cell's atoms again at its volume, to 0.003 eV/Å, and found its force constants by perturbation theory, at 300 eV and Γ. They were interpolated to 4×4×4 wavevectors. The long-ranged forces of the Born charges are left out in every cell, where the filled and empty levels at that k-point, which may be a defect's, lie within 0.5 eV, and the levels there are smeared by 0.05 eV. A mode's diffusivity sums its couplings to the others by the heat flux, and we gave that sum's delta function a Gaussian's standard deviation of 0.32 to 0.35 meV, which is four spacings of the lower half of the modes. The modes have Bose–Einstein statistics, and the structure is frozen at every temperature. Anharmonicity, the long free paths of sound waves, any electrons' heat and a film's interfaces are left out.", "known_error": "It usually reads low, and it failed its check on changes. For about 35 chalcogenide glasses and films at room temperature, it gave a median of about 0.75 of the measured value, and 0.6 to 1.15 for eight in ten. Most bulk selenides read about 0.7, as did Ge₂Sb₂Te₅, the best-measured film, while one laboratory's films and two Te-rich glasses mostly read high. It followed the changes among bulk Ge–Ga–Se glasses, but among like tellurides it did worse than assuming none. Other temperatures are unchecked, and many such glasses soften or crystallise below 600 K.", "numerical_tests": "In tests on about ten chalcogenide cells, another k-point moved the value at 300 K by up to 4%, and the recommended 500 eV by about 1% at most. Leaving out the Born charges' forces lowered it by 2 to 6%. VASP's force constants, with our own sum, gave 7% more in one cell. Twice the atoms moved GeSe₂'s by −1 ± 3%.", "at_300_k_w_per_m_k": 0.179, "its_standard_error_over_the_cells": 0.004, "by_cell_at_300_k_w_per_m_k": {"1": 0.18, "2": 0.181, "3": 0.166, "4": 0.178, "5": 0.173, "6": 0.195}, "thermal_diffusivity_at_300_k_mm2_per_s": 0.133, "by_temperature_w_per_m_k": {"100 K": 0.165, "150 K": 0.173, "200 K": 0.176, "250 K": 0.178, "300 K": 0.179, "400 K": 0.18, "500 K": 0.18, "600 K": 0.18}}, "minimum_thermal_conductivity": {"method": "Cahill and Pohl's formula, for comparison, with the speeds of sound from Voigt's averages of VASP's r²SCAN+rVV10 elastic constants. For those a learned potential proposed how the ions follow a strain.", "known_error": "It reads high. For about 35 chalcogenides, the value at 300 K was a median 1.3 times the measured one, and 1.1 to 2.1 for eight in ten. Such cells' Young's moduli average about 14% under the measured ones, so the speeds are probably a little low.", "longitudinal_and_transverse_speeds_km_per_s": [2.86, 1.58], "at_300_k_w_per_m_k": 0.34, "at_high_temperature_w_per_m_k": 0.35}, "thermodynamics": {"method": "Our harmonic sums over the same r²SCAN+rVV10 modes of our DFT code, at constant volume.", "known_error": "They weren't checked against measurements. They leave out anharmonicity, expansion, the glass transition and the configurational entropy.", "heat_capacity_j_per_g_k": {"100 K": 0.189, "150 K": 0.214, "200 K": 0.225, "250 K": 0.23, "300 K": 0.234, "400 K": 0.237, "500 K": 0.238, "600 K": 0.239}, "vibrational_entropy_at_300_k_j_per_k_and_mole_of_atoms": 45.5, "zero_point_energy_mev_per_atom": 21.0}, "vibrations": {"method": "Our sums over the same harmonic r²SCAN+rVV10 modes and Allen–Feldman diffusivities of our DFT code, with the cells pooled. A participation ratio is 1 where all atoms share a mode's energy equally.", "known_error": "They weren't checked against measurements. In four cells of various glasses, VASP's wavenumbers agreed within about 5 cm⁻¹ (root mean square). So small a cell describes the lowest band poorly, and overstates a localised mode's participation ratio.", "columns": ["per cent of the modes", "their mean diffusivity in mm²/s", "per cent of the conductivity at 300 K", "their mean participation ratio at Γ"], "by_wavenumber_per_cm": {"0 to 20": [1.8, 0.628, 8.6, 0.26], "20 to 40": [9.8, 0.301, 22.9, 0.41], "40 to 60": [14.9, 0.223, 25.5, 0.49], "60 to 80": [13.9, 0.168, 17.9, 0.46], "80 to 100": [9.2, 0.12, 8.4, 0.36], "100 to 120": [8.0, 0.085, 5.1, 0.28], "120 to 140": [8.3, 0.069, 4.3, 0.27], "140 to 160": [8.1, 0.051, 3.1, 0.22], "160 to 180": [8.0, 0.037, 2.2, 0.19], "180 to 200": [6.3, 0.024, 1.1, 0.13], "200 to 220": [4.8, 0.015, 0.5, 0.08], "220 to 240": [3.1, 0.009, 0.2, 0.07], "240 to 260": [2.2, 0.005, 0.1, 0.06], "260 to 280": [1.3, 0.003, 0.0, 0.04], "280 to 300": [0.3, 0.0, 0.0, 0.03]}}, "run_times": ["r²SCAN+rVV10 relaxation, perturbation theory and Allen–Feldman sums in our DFT code, 6 runs (97 to 103 atoms): 715 to 1,083 s each on 16 vCPUs (AMD EPYC)."]}